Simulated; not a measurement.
{"formula": "MgMo2O5", "space_group": "Cmcm", "property": "phonon spectrum", "method": {"name": "harmonic phonons by finite displacements in r²SCAN+U", "program": "The DFT code for the forces and phonopy 4.13 for the interpolation, with our own scripts for the force constants and sums", "known_error": "In our tests of r²SCAN on magnetic insulators, mostly with a U, the highest optical frequency at Γ, without any longitudinal shift, was typically 1% from the measured one and at worst 35% (17 crystals), and the entropy, which lacks the spins' part, up to 22% too low (4)."}, "notes": ["The force constants are from frozen waves at 12 distinct wavevectors, on a superlattice that is at least 10 Å across.", "Its magnetic state has less symmetry than its space group, as has any distortion that comes with it, which can split modes, and where it makes two kinds of one named point, the softer is listed.", "The LO–TO splitting is from Born charges and ε∞ found by perturbation theory with PBEsol+U, on the crystal as relaxed in PBEsol+U, with a U of 4.38 eV on Mo, so the longitudinal modes and the highest frequency are less sure than the rest.", "The optical frequencies at Γ are without the shift of the longitudinal modes.", "The sums over the modes are given whether or not the crystal survives to each temperature, and leave out anharmonicity, thermal expansion and the spins' part.", "An instability between the calculated wavevectors could be missed, as could a weak one to a uniform strain.", "The Debye temperature is that of a Debye spectrum with the same mean frequency, and can lie far from the usual one, which rests on the sound waves.", "The dispersion's lines are in the reciprocal axes of the conventional cell, and run from Γ up to the wave that doubles the primitive cell. A point with * is interpolated, which is least sure for the lowest branches, and can make a real mode imaginary. At ζ = 0 the longitudinal modes have their shift for that direction. The moments make some equivalent directions unlike. Each line is only one of those, and its indices don't say which.", "Wavevectors q are in the reciprocal axes of the conventional cell. After ≡ comes the shortest equivalent one.", "The remaining notes are on the crystal's structure and ground state.", "The gap in r²SCAN+U may be too narrow, but a U on Mo or W can also open a gap in a crystal that is really a metal.", "r²SCAN+U can choose the wrong magnetic order, or give one to a crystal that really has none."], "caution": "The crystal's structure or ground state is in some doubt; see the notes after the results.", "structure": {"cell": {"a": 3.812, "b": 10.216, "c": 10.335}, "sites": [["Mg", "4c", 0, 0.1883, 0.25], ["Mo", "8f", 0, 0.1332, 0.5689], ["O", "4c", 0, 0.7693, 0.25], ["O", "8f", 0, 0.0448, 0.1152], ["O", "8f", 0, 0.3113, 0.0607]], "relaxed_in": "r²SCAN+U (U = 2.7 eV on Mo)", "starting_structure": "a calculated one from the Alexandria database"}, "values": {"has_imaginary_modes": false, "highest_frequency_cm-1": 829, "optical_frequencies_at_gamma_cm-1": [83, 94, 135, 147, 157, 161, 177, 198, 206, 212, 213, 227, 244, 262, 264, 265, 276, 287, 305, 335, 348, 355, 378, 383, 383, 406, 422, 424, 439, 441, 452, 461, 465, 494, 520, 527, 533, 562, 620, 644, 646, 723, 738, 749, 750], "highest_longitudinal_frequency_at_gamma_cm-1": 829, "frequencies_at_zone_boundary_cm-1": {"q = (0, 0, 1/2)": [55, 55, 56, 56, 102, 102, 154, 154, 176, 176, 191, 191, 222, 222, 235, 235, 257, 257, 274, 274, 303, 303, 338, 338, 375, 375, 382, 382, 410, 410, 446, 446, 463, 463, 463, 463, 524, 524, 543, 543, 625, 625, 645, 645, 739, 739, 749, 749], "q = (1, 0, 0) ≡ (0, 1, 0)": [57, 93, 116, 123, 125, 144, 147, 151, 156, 167, 183, 188, 200, 221, 225, 234, 251, 262, 267, 272, 273, 278, 324, 326, 346, 356, 380, 394, 420, 426, 428, 436, 463, 465, 472, 494, 524, 526, 527, 539, 561, 564, 644, 646, 719, 759, 776, 826], "q = (1, 0, 1/2) ≡ (0, 1, 1/2)": [81, 81, 115, 115, 142, 142, 144, 144, 174, 174, 179, 179, 196, 196, 232, 232, 262, 262, 269, 269, 283, 283, 316, 316, 358, 358, 379, 379, 429, 429, 432, 432, 464, 464, 487, 487, 525, 525, 531, 531, 562, 562, 645, 645, 733, 733, 807, 807], "q = (1/2, 1/2, 0)": [95, 110, 122, 131, 144, 154, 160, 177, 190, 192, 214, 222, 241, 247, 247, 249, 264, 287, 300, 310, 331, 332, 348, 348, 350, 356, 363, 383, 384, 394, 414, 418, 429, 438, 486, 489, 501, 508, 517, 521, 674, 696, 697, 728, 778, 791, 791, 800], "q = (1/2, 1/2, 1/2)": [106, 106, 123, 123, 145, 145, 177, 177, 191, 191, 211, 211, 244, 244, 258, 258, 279, 279, 285, 285, 337, 337, 344, 344, 357, 357, 368, 368, 393, 393, 419, 419, 462, 462, 469, 469, 491, 491, 527, 527, 680, 680, 716, 716, 784, 784, 797, 797]}, "dispersion_cm-1": {"(ζ, 0, 0)": {"ζ = 0": [0, 0, 0, 83, 94, 135, 147, 157, 161, 177, 198, 206, 212, 213, 237, 251, 262, 264, 265, 276, 287, 305, 335, 348, 355, 378, 383, 383, 406, 422, 424, 439, 441, 452, 465, 480, 495, 520, 533, 562, 620, 644, 646, 723, 738, 749, 750, 789], "ζ = 1/2*": [104, 112, 127, 134, 137, 152, 159, 166, 189, 193, 196, 226, 239, 243, 252, 257, 270, 283, 302, 323, 335, 337, 342, 342, 345, 356, 372, 377, 384, 390, 408, 418, 435, 438, 485, 490, 501, 508, 517, 520, 673, 695, 697, 728, 777, 789, 793, 802], "ζ = 1": [57, 93, 116, 123, 125, 144, 147, 151, 156, 167, 183, 188, 200, 221, 225, 234, 251, 262, 267, 272, 273, 278, 324, 326, 346, 356, 380, 394, 420, 426, 428, 436, 463, 465, 472, 494, 524, 526, 527, 539, 561, 564, 644, 646, 719, 759, 776, 826]}, "(0, ζ, 0)": {"ζ = 0": [0, 0, 0, 83, 94, 135, 147, 157, 161, 177, 198, 206, 212, 213, 227, 244, 262, 264, 265, 276, 293, 305, 335, 349, 355, 378, 383, 403, 406, 424, 439, 441, 452, 461, 465, 495, 520, 521, 527, 533, 566, 620, 644, 646, 723, 738, 750, 829], "ζ = 1/2*": [37, 58, 106, 113, 118, 130, 140, 146, 149, 176, 183, 192, 212, 218, 228, 247, 248, 268, 270, 271, 290, 294, 309, 347, 351, 370, 389, 397, 404, 424, 433, 438, 457, 463, 465, 492, 522, 528, 534, 546, 552, 584, 644, 646, 725, 757, 757, 827], "ζ = 1": [57, 93, 116, 123, 125, 144, 147, 151, 156, 167, 183, 188, 200, 221, 225, 234, 251, 262, 267, 272, 273, 278, 324, 326, 346, 356, 380, 394, 420, 426, 428, 436, 463, 465, 472, 494, 524, 526, 527, 539, 561, 564, 644, 646, 719, 759, 776, 826]}, "(0, 0, ζ)": {"ζ = 0": [0, 0, 0, 86, 94, 135, 147, 157, 161, 177, 198, 206, 212, 213, 227, 244, 262, 265, 276, 287, 287, 305, 335, 348, 356, 378, 383, 383, 406, 422, 439, 441, 452, 461, 465, 495, 511, 521, 527, 562, 620, 620, 644, 646, 737, 738, 749, 750], "ζ = 1/4*": [28, 28, 54, 77, 81, 137, 145, 150, 174, 175, 191, 205, 215, 216, 226, 249, 255, 263, 275, 277, 292, 315, 326, 351, 361, 379, 383, 384, 406, 417, 441, 448, 450, 461, 464, 480, 522, 525, 526, 556, 622, 623, 645, 646, 738, 739, 749, 750], "ζ = 1/2": [55, 55, 56, 56, 102, 102, 154, 154, 176, 176, 191, 191, 222, 222, 235, 235, 257, 257, 274, 274, 303, 303, 338, 338, 375, 375, 382, 382, 410, 410, 446, 446, 463, 463, 463, 463, 524, 524, 543, 543, 625, 625, 645, 645, 739, 739, 749, 749]}}, "density_of_states": {"bin_width_cm-1": 50, "percent_of_modes": [0, 3, 8, 11, 9, 11, 10, 8, 8, 8, 6, 1, 1, 4, 4, 5, 1]}, "mean_frequency_cm-1": 374, "mean_frequency_by_element_cm-1": {"Mg": 306, "Mo": 248, "O": 438}, "debye_temperature_of_the_mean_frequency_K": 718, "widest_gap_cm-1": 0, "zero_point_energy_meV_per_atom": 69.6, "vibrational_free_energy_meV_per_atom": {"50 K": 69, "100 K": 68, "200 K": 61, "298 K": 46, "600 K": -35, "1000 K": -197}, "vibrational_entropy_J_per_K_mol_atoms": {"50 K": 0.8, "100 K": 3.7, "200 K": 11.1, "298 K": 17.8, "600 K": 32.6, "1000 K": 44.7}, "isochoric_heat_capacity_J_per_K_mol_atoms": {"50 K": 2.1, "100 K": 6.9, "200 K": 14.7, "298 K": 18.8, "600 K": 23.0, "1000 K": 24.2}, "isochoric_specific_heat_at_298_K_J_per_g_K": 0.507, "mean_on_site_force_constant_N_per_m": {"Mg": 147, "Mo": 469, "O": 220}, "rms_displacement_along_one_axis_at_298_K_Å": {"Mg": 0.077, "Mo": 0.06, "O": 0.087}, "rms_displacement_along_one_axis_at_0_K_Å": {"Mg": 0.051, "Mo": 0.031, "O": 0.057}, "rms_displacement_by_axis_at_298_K_Å": {"Mg": {"a": 0.08, "b": 0.076, "c": 0.076}, "Mo": {"a": 0.058, "b": 0.059, "c": 0.062}, "O": {"a": 0.095, "b": 0.078, "c": 0.086}}}, "ground_state": {"method": "r²SCAN+U", "program": "dft", "energy_above_hull_meV_per_atom": 95, "magnetic_order": "antiferromagnetic"}, "notes_on_the_results": {"notes": ["The zone's boundary is listed only where a wave doubles the cell. The softest mode there has 67% of its kinetic energy on Mo and 27% on O, and moves the atoms mostly along b.", "The spectrum has no gap wider than 6 cm⁻¹.", "The forces are those of its calculated antiferromagnetic order at 0 K.", "The remaining notes are on the crystal's structure and ground state.", "A U works against bonds between atoms of Mo or W, and favours moments in their place. In this crystal, atoms of Mo or W have moments, and their polyhedra share edges or faces. Not all such neighbours really bond. But if these do, their moments, their couplings and the gap may be false, and a form with shorter bonds may be more stable. An oxide may also seem much more stable than it is: of 36 with such moments, the U lowered the energy above the hull in 28, and by over 100 meV per atom in 11."]}, "run_times": {"this_property": ["r²SCAN+U single point, 164 runs (spin-polarised): from 40 s (32 atoms, 64 k-points) to 16 min (64 atoms, 32 k-points) on 16 vCPUs (Intel Xeon), summing to 6.8 h.", "PBEsol+U single point, 3 runs (32 atoms, spin-polarised): from 11 s (36 k-points) to 25 s (108 k-points) on 16 vCPUs (AMD EPYC), summing to 55 s.", "PBEsol+U search for the lowest filling of the orbitals (32 atoms, 6 k-points, spin-polarised, light settings): 79 s on 4 vCPUs (AMD EPYC).", "PBEsol+U relaxation (32 atoms, 36 k-points, spin-polarised, 7 steps): 23 s on 16 vCPUs (AMD EPYC).", "PBEsol+U single point with band energies, 3 runs (32 atoms, 108 k-points, spin-polarised): from 21 s (bands at 10 k-points) to 39 s (bands at 77 k-points) on 16 vCPUs (AMD EPYC), summing to 89 s.", "PBEsol+U DFPT permittivity and Born charges with their ground state (32 atoms, 40 k-points, 48-point k-mesh for the field's response in a reduced basis, spin-polarised): 7.0 min on 16 vCPUs (AMD EPYC).", "phonopy, phonon spectrum and thermal properties from given force constants (16 atoms): 4 s on 4 vCPUs (AMD EPYC).", "phonopy, phonon density of states from given force constants (16 atoms): 3 s on 4 vCPUs (AMD EPYC).", "phonopy, phonon dispersion from given force constants (16 atoms): 2 s on 4 vCPUs (AMD EPYC).", "Together these used 111 vCPU-hours."]}}